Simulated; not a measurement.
{"formula": "LiAl(NH2)4", "space_group": "P2_1/c", "property": "Bader charges", "method": {"name": "r²SCAN+rVV10, with Bader's analysis of the density", "program": "our DFT code", "known_error": "In our tests on over 100 crystals, our DFT code's and VASP's mean charges of an element differed by 0.01 e in the median, and by about 0.3 e at most, in perchlorates, where our DFT code's match a calculation with all the electrons."}, "notes": ["A Bader charge is not an oxidation state: in a salt it's usually smaller, and in an alloy it also counts how the atoms share the space.", "Our own script averages the atoms' charges, and gives any maximum of the density on a bond between two like atoms of a non-metal or metalloid to those atoms.", "The remaining notes are on the crystal's structure and ground state.", "The gap in r²SCAN+rVV10 is typically 20 to 30% too narrow, by our tests."], "caution": "The crystal's structure or ground state is in some doubt; see the notes after the results.", "structure": {"cell": {"a": 7.173, "b": 7.07, "c": 11.601, "beta": 126.99}, "sites": [["Li", "4e", 0.1507, 0.0384, 0.3772], ["Al", "4e", 0.3631, 0.7373, 0.3569], ["N", "4e", 0.2063, 0.5404, 0.2252], ["N", "4e", 0.2578, 0.7409, 0.969], ["N", "4e", 0.2618, 0.5381, 0.75], ["N", "4e", 0.3113, 0.2382, 0.017], ["H", "4e", 0.1023, 0.6953, 0.4274], ["H", "4e", 0.1421, 0.5592, 0.6422], ["H", "4e", 0.2088, 0.5474, 0.1385], ["H", "4e", 0.2368, 0.2498, 0.5686], ["H", "4e", 0.2461, 0.115, 0.9605], ["H", "4e", 0.2525, 0.0942, 0.7633], ["H", "4e", 0.3657, 0.7203, 0.5742], ["H", "4e", 0.3913, 0.038, 0.2605]], "relaxed_in": "r²SCAN+rVV10", "starting_structure": "a calculated one from the Open Quantum Materials Database"}, "values": {"mean_charges_e": {"Li": 0.89, "Al": 2.5, "N": -1.55, "H": 0.35}, "mean_basin_volumes_Å3": {"Li": 3.3, "Al": 4.0, "N": 19.1, "H": 4.2}}, "ground_state": {"method": "r²SCAN+rVV10", "program": "our DFT code", "energy_above_hull_meV_per_atom": 0, "magnetic_order": "none"}, "notes_on_the_results": {"notes": ["The remaining notes are on the crystal's structure and ground state.", "Learned potentials relaxed some other structures of this formula and put them higher, and DFT didn't calculate them, so one may still be lower."]}, "run_times": {"this_property": ["Our DFT code, r²SCAN+rVV10 single point with Bader charges (56 atoms, 96 k-points): 25 s on 16 vCPUs (Intel Xeon)."]}}